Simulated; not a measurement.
{"formula": "C16H19BrO3", "space_group": "P-1", "property": "effective masses", "method": {"name": "r²SCAN+rVV10 without spin–orbit coupling or phonons, as the bare bands' conductivity masses, averaged over each edge's carriers at 300 K", "program": "The DFT code and BoltzTraP2 26.3.1"}, "notes": ["A carrier's mass is the harmonic mean over directions.", "The distance to the next band is the least at one k-point, among the states within 0.1 eV of the edge.", "A density-of-states mass gives the effective density of states at 300 K, and can lie under the conductivity mass where a band isn't parabolic.", "Values are capped at 50 mₑ. A heavier mass is only rough, and the interpolation's noise can make it far too light.", "Coordinates of k are in the reciprocal axes of the conventional cell.", "The remaining notes are on the crystal's structure and ground state.", "In a crystal of molecules, the gap in r²SCAN+rVV10 was typically 35 to 45% narrower than by G₀W₀ in our tests."], "caution": "Some of these results are doubtful; see the notes after them.", "structure": {"cell": {"a": 8.588, "b": 9.212, "c": 10.407, "alpha": 108.81, "beta": 97.42, "gamma": 110.84}, "sites": [["C", "2i", 0.0347, 0.0943, 0.221], ["C", "2i", 0.0399, 0.7223, 0.5834], ["C", "2i", 0.0478, 0.158, 0.3789], ["C", "2i", 0.1524, 0.9908, 0.867], ["C", "2i", 0.1513, 0.4231, 0.9984], ["C", "2i", 0.1764, 0.3817, 0.8646], ["C", "2i", 0.2287, 0.807, 0.671], ["C", "2i", 0.2377, 0.2384, 0.4602], ["C", "2i", 0.2414, 0.872, 0.8287], ["C", "2i", 0.2718, 0.5733, 0.1063], ["C", "2i", 0.2874, 0.0488, 0.2562], ["C", "2i", 0.3172, 0.1138, 0.4157], ["C", "2i", 0.32, 0.4888, 0.8396], ["C", "2i", 0.3501, 0.4474, 0.6978], ["C", "2i", 0.4157, 0.6826, 0.084], ["C", "2i", 0.4388, 0.6397, 0.9497], ["H", "2i", 0.0203, 0.9538, 0.5992], ["H", "2i", 0.0303, 0.3904, 0.3974], ["H", "2i", 0.0298, 0.6791, 0.4703], ["H", "2i", 0.04, 0.3386, 0.0168], ["H", "2i", 0.1078, 0.2037, 0.1971], ["H", "2i", 0.0829, 0.2647, 0.7804], ["H", "2i", 0.1565, 0.0319, 0.9788], ["H", "2i", 0.1804, 0.7638, 0.8564], ["H", "2i", 0.2185, 0.1036, 0.8468], ["H", "2i", 0.2561, 0.0074, 0.4453], ["H", "2i", 0.2895, 0.7192, 0.6448], ["H", "2i", 0.301, 0.9139, 0.6449], ["H", "2i", 0.3095, 0.3528, 0.4444], ["H", "2i", 0.3316, 0.9493, 0.2191], ["H", "2i", 0.3591, 0.1534, 0.2277], ["H", "2i", 0.3771, 0.9365, 0.8917], ["H", "2i", 0.456, 0.1745, 0.4681], ["H", "2i", 0.4493, 0.2786, 0.0705], ["H", "2i", 0.5089, 0.7977, 0.1708], ["O", "2i", 0.108, 0.975, 0.1835], ["O", "2i", 0.2459, 0.2868, 0.6096], ["O", "2i", 0.4557, 0.548, 0.6656], ["Br", "2i", 0.2395, 0.6315, 0.2898]], "relaxed_in": "r²SCAN+rVV10", "starting_structure": "a measured one from the Crystallography Open Database"}, "values": {"electron_mass_mₑ": 38, "electron_masses_by_direction_mₑ": {"at 13° from [10−1]": 23, "at 2° from [101]": 31, "normal to the ac plane": "over 50"}, "electron_density_of_states_mass_mₑ": 12, "effective_density_of_conduction_states_at_300_K_per_cm3": 1e+21, "conduction_bottom_at": "zone-boundary point k = (0.5, 0, −0.5)", "distance_to_the_next_conduction_band_eV": 0.12, "hole_mass_mₑ": 11, "hole_masses_by_direction_mₑ": {"along [111]": 4.3, "at 19° from [10−1]": 34, "at 18° from b": "over 50"}, "hole_density_of_states_mass_mₑ": 11, "effective_density_of_valence_states_at_300_K_per_cm3": 9.8e+20, "valence_top_at": "zone-boundary point k = (0, 0.5, −0.5)", "distance_to_the_next_valence_band_eV": 0.01}, "ground_state": {"method": "r²SCAN+rVV10", "program": "dft", "energy_above_hull_meV_per_atom": 158, "magnetic_order": "none"}, "notes_on_the_results": {"notes": ["Electrons, whose edge lies at the zone-boundary point k = (0.5, 0, −0.5): 22.8 mₑ at 13° from [10−1], 30.8 at 2° from [101] and 410 normal to the ac plane, with a harmonic mean of 38.1. Their density-of-states mass, with all bands and valleys, is 12.1 mₑ. At the edge's own wavevector, the next band lies 0.15 eV higher. Among the states within 0.1 eV of the edge, that vertical distance falls to about 0.12 eV.", "Holes, whose edge lies at the zone-boundary point k = (0, 0.5, −0.5): 4.31 mₑ along [111], 33.6 at 19° from [10−1] and 160 at 18° from b, with a harmonic mean of 11.2. Their density-of-states mass, with all bands and valleys, is 11.5 mₑ. At the edge's own wavevector, the next band lies 0.16 eV lower. Among the states within 0.1 eV of the edge, that vertical distance falls to about 0.01 eV.", "HSE06 puts the valence top at zone-boundary point k = (0.5, 0, −0.5), so the holes' masses may differ from these.", "The remaining notes are on the crystal's structure and ground state.", "Its volume ends 8% smaller than in the measured structure from which it began. The calculation leaves out thermal and zero-point expansion."], "on_the_method": {"known_error": "We have no test on crystals of molecules or on bands as narrow as its electrons' and holes', whose masses depend strongly on the functional, and whose real carriers often hop as small polarons."}}, "run_times": {"this_property": ["r²SCAN+rVV10 single point with band energies, 6 runs (78 atoms, 18 k-points): from 16 s (bands at 1 k-point) to 2.0 min (bands at 320 k-points) on 16 vCPUs (Intel Xeon), summing to 6.4 min.", "BoltzTraP2, band interpolation and Boltzmann transport (78 atoms, 6 bands, 384 irreducible k-points): 3 s on 4 vCPUs (AMD EPYC).", "Together these used 1.7 vCPU-hours."]}}